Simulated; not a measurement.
{"formula": "Ta2VRu", "space_group": "P4/mmm", "property": "relaxed structure and formation energy", "method": {"name": "r²SCAN", "program": "dft", "known_error": "On alloys and other crystals with few anions or none in our tests, it missed measured formation enthalpies by 0.05 eV per atom and volumes by 1.5% on average. Its competing phases and elements may have used any of our builds. Put on one zero, their energies agreed within 0.13 meV per atom in nine of ten, but about one magnetic run in fifty ended in another state."}, "notes": ["A learned potential took the relaxation's first steps, and DFT finished it. No distortion of lower symmetry was looked for, except any that an order of spins or orbitals brings, so the crystal may be unstable against one.", "The values with spin–orbit coupling rest on a further run, with no atom moved. All the others leave it out.", "The hull is built from a list of measured and predicted phases of these elements, in the same method. Most of those were relaxed by a learned potential and then loosely by DFT, which in a few left the potential's cell as it was.", "In our tests the cohesive energies of 22 transition metals missed by 0.4 eV per atom on average, and a compound carries its elements' errors in proportion.", "The states at the Fermi level are averaged over about 0.1 eV.", "The formation energy is relative to bcc Ta, bcc V and hcp Ru."], "values": {"formation_energy_eV_per_atom": -0.354, "energy_above_hull_meV_per_atom": 0, "cohesive_energy_eV_per_atom": 7.07, "band_gap_eV": 0.0, "states_at_fermi_level_per_eV_per_atom": 0.43, "unenhanced_sommerfeld_coefficient_mJ_per_K2_per_mol_of_atoms": 1.02, "density_g_per_cm3": 13.7, "volume_Å3_per_atom": 15.58, "magnetic_order": "none", "formation_energy_with_spin_orbit_eV_per_atom": -0.363, "band_gap_with_spin_orbit_eV": 0.0, "states_at_fermi_level_with_spin_orbit_per_eV_per_atom": 0.43, "dimensions_of_bonding": 3, "is_polar": false, "nearest_neighbours_Å": {"Ta–V": 2.71, "Ta–Ru": 2.74}, "neighbours": {"Ta": "4 V at 2.71 Å, 4 Ru at 2.74 Å and 6 Ta (5 at 3.13 and 1 at 3.23 Å)", "V": "8 Ta at 2.71 Å, 4 V at 3.13 Å and 2 Ru at 3.18 Å", "Ru": "8 Ta at 2.74 Å, 4 Ru at 3.13 Å and 2 V at 3.18 Å"}, "lowest_mixture_of_other_formulas": [{"formula": "Ta2V3Ru", "space_group": "R-3m", "share_of_atoms": 0.375, "formation_energy_eV_per_atom": -0.316, "structure_is_from": "Alexandria"}, {"formula": "Ta3VRu2", "space_group": "Cmmm", "share_of_atoms": 0.375, "formation_energy_eV_per_atom": -0.393, "structure_is_from": "our own calculations"}, {"formula": "Ta3Ru", "space_group": "P4/mmm", "share_of_atoms": 0.25, "formation_energy_eV_per_atom": -0.313, "structure_is_from": "Alexandria"}], "energy_above_that_mixture_meV_per_atom": -9}, "structure": {"cell": {"a": 3.13, "c": 6.359}, "sites": [["Ta", "2g", 0, 0, 0.2461], ["V", "1c", 0.5, 0.5, 0], ["Ru", "1d", 0.5, 0.5, 0.5]], "relaxed_in": "r²SCAN", "before_relaxation": {"source": "a calculated one from the Open Quantum Materials Database", "space_group": "P4/mmm", "cell": {"a": 3.145, "c": 6.372}, "sites": [["Ta", "2g", 0, 0, 0.2453], ["V", "1c", 0.5, 0.5, 0], ["Ru", "1d", 0.5, 0.5, 0.5]]}}, "notes_on_the_results": {"notes": ["An estimate puts this formula's other structure higher. It rests on a stored DFT result in the DFT code's r²SCAN+rVV10, shifted by a fit to the scale of the DFT code's r²SCAN. Only the shift depends on a structure that a learned potential relaxed. The nearest is in space group Fm-3m, and is estimated to lie about 30 meV per atom higher.", "The relaxed crystal is itself among the listed phases, one from OQMD.", "No lower state came from starting with parallel or opposed spins. The first, coarse run had moments, which died in the relaxation."]}, "run_times": {"relaxation_and_ground_state": ["The learned potential PET-OMat, first guess at the structure, which DFT may not use (4 atoms): 7 s on 4 vCPUs (Intel Xeon).", "r²SCAN single point, 10 runs: from 5 s (4 atoms, 486 k-points, light settings) to 20 s (8 atoms, 256 k-points, spin-polarised, light settings) on 4 vCPUs (AMD EPYC), summing to 96 s.", "r²SCAN relaxation, 2 runs (4 atoms, 576 k-points, spin-polarised, 5 steps): 14 to 15 s each on 4 vCPUs (AMD EPYC).", "r²SCAN relaxation (4 atoms, 3,388 k-points, 5 steps): 12 s on 16 vCPUs (AMD EPYC).", "r²SCAN single point with band energies (4 atoms, 726 k-points, bands at 306 k-points): 10 s on 4 vCPUs (AMD EPYC).", "r²SCAN single point with density of states (4 atoms, 2,250 k-points): 16 s on 4 vCPUs (AMD EPYC).", "r²SCAN+SOC single point with density of states (4 atoms, 2,250 k-points): 12 s on 16 vCPUs (Intel Xeon).", "Together these used 17 vCPU-minutes."]}}